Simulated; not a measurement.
{"formula": "Cu2Mn3O8", "space_group": "C2/m", "property": "dielectric response", "method": {"name": "r²SCAN+U (U = 1.7 eV on Mn) finite displacements for the vibrations and the Born charges, by forces and Berry phases, and HSE06 perturbation theory for the electronic permittivity, at 0 K, in its magnetic order", "program": "dft", "known_error": "In our tests of this method on magnetic insulators in which HSE06 gave a value, most of them with a U, the electronic permittivity was typically 5% from the measured one (12 crystals, whose mean errors reached 10%), and the static one typically 7% (15, many measured at room temperature, whose mean errors reached 21%)."}, "notes": ["Perturbation theory here doesn't take r²SCAN with spin, so the electronic permittivity is HSE06's, on the same structure.", "The indices and the reflectance, at normal incidence, hold well below the gap and above the vibrations, and the polarisability is by Clausius and Mossotti's relation. A single permittivity is a mean over directions, and the single index and the reflectance follow from the mean electronic permittivity. The principal indices are listed lowest first, and the birefringence is their spread.", "Tensors have x along a and y in the plane of a and b, and a Born tensor is that of the atom at its site's listed position, with a row for each direction of the field. An element's sites are numbered in the structure's order.", "The listed frequencies are harmonic, at Γ and transverse, with each degenerate set given once. Stability away from Γ wasn't calculated.", "The remaining notes are on the crystal's structure and ground state.", "r²SCAN binds monovalent Cu in oxides too weakly against divalent Cu and the metal, by about 0.1 eV for each Cu atom in our test against measurement. So it makes Cu₂O unstable against CuO and Cu, though the real one is stable.", "r²SCAN+U can choose the wrong magnetic order, or give one to a crystal that really has none."], "caution": "Some of these results are doubtful; see the notes after them.", "structure": {"cell": {"a": 9.601, "b": 5.635, "c": 4.934, "beta": 100.83}, "sites": [["Cu", "4i", 0.2825, 0, 0.9329], ["Mn", "2a", 0, 0, 0], ["Mn", "4h", 0, 0.258, 0.5], ["O", "4i", 0.1006, 0, 0.362], ["O", "4i", 0.3973, 0, 0.6157], ["O", "8j", 0.1193, 0.2283, 0.8639]], "relaxed_in": "r²SCAN+U (U = 1.7 eV on Mn)", "starting_structure": "a measured one from the Crystallography Open Database"}, "values": {"static_permittivity": 13.4, "electronic_permittivity": 6.27, "ionic_permittivity": 7.17, "refractive_index": 2.5, "principal_refractive_indices": [2.278, 2.538, 2.678], "birefringence": 0.4, "reflectance_below_the_gap": 0.184, "electronic_polarisability_Å3_per_formula_unit": 19.9, "static_permittivity_tensor": [[9.74, 0, -0.38], [0, 16.7, 0], [-0.38, 0, 13.8]], "electronic_permittivity_tensor": [[5.19, 0, -0.05], [0, 7.17, 0], [-0.05, 0, 6.44]], "born_charges_e": [{"site": "Cu", "mean": 2.25, "tensor": [[2.48, 0, 0.35], [0, 2.66, 0], [0.33, 0, 1.61]]}, {"site": "Mn1", "mean": 4.12, "tensor": [[3.77, 0, -2.29], [0, 3.5, 0], [-0.95, 0, 5.09]]}, {"site": "Mn2", "mean": 4.01, "tensor": [[1.79, 0, 1.03], [0, 5.6, 0], [-0.03, 0, 4.64]]}, {"site": "O1", "mean": -2.35, "tensor": [[-1.1, 0, 0.36], [0, -2.89, 0], [0.39, 0, -3.05]]}, {"site": "O2", "mean": -1.95, "tensor": [[-1.24, 0, 0.18], [0, -3.4, 0], [0.6, 0, -1.22]]}, {"site": "O3", "mean": -2.01, "tensor": [[-1.91, -0.52, -0.39], [-0.66, -1.86, 0.48], [-0.41, 0.34, -2.26]]}], "infrared_active_frequencies_cm-1": [166, 171, 211, 280, 294, 325, 411, 414, 442, 458, 469, 496, 519, 534, 574, 616, 619, 665], "permittivity_that_each_adds": [0.47, 0.27, 0.38, 0.33, 0.12, 0.19, 0.42, 0.14, 0.28, 0.95, 0.8, 1.18, 0.78, 0.25, 0.24, 0.08, 0.2, 0.09], "other_optical_frequencies_cm-1": [156, 198, 208, 248, 269, 292, 346, 434, 444, 448, 482, 513, 529, 567, 584, 604, 639, 689], "highest_polar_longitudinal_frequency_cm-1": 717}, "ground_state": {"method": "r²SCAN+U", "program": "dft", "energy_above_hull_meV_per_atom": 12, "magnetic_order": "antiferromagnetic"}, "notes_on_the_results": {"notes": ["Of the 7.17 that the ions add to the mean permittivity, 1.18 comes from the vibration at 496 cm⁻¹ (kinetic energy 82% O and 17% Mn), 0.95 from that at 458 cm⁻¹ (84% O and 16% Mn) and 0.80 from that at 469 cm⁻¹ (70% O and 29% Mn). The lowest vibration that adds 0.1 or more is at 166 cm⁻¹ (57% Cu, 28% Mn and 15% O), and adds 0.47. The polar vibrations' mean frequency, weighted by what each adds and taken over inverse squares, is 331 cm⁻¹.", "The lowest optical vibration's kinetic energy is 98% Cu, and the highest one's 90% O and 10% Mn.", "Where the gap without exact exchange is narrow or closed, as it is here, HSE06's electronic permittivity can be far off.", "The structure's symmetry forbids piezoelectricity.", "For comparison, the crystal was relaxed again and calculated wholly in PBEsol, with a U of 7 eV on Cu and 3.9 eV on Mn. Its volume there is 0.7% larger. That gives a mean electronic permittivity of 8.06 and a static one of 14.6, with the lowest vibration at 155 cm⁻¹. That relaxation, and any run in PBEsol with phonons or Berry phases, count in this record's times, but not in its values.", "The remaining notes are on the crystal's structure and ground state.", "In rougher runs, whose k-points may differ, another magnetic order has nearly the lowest one's energy, and a gap in r²SCAN+U that is about 0.5 eV narrower.", "The crystal has moments on Cu, which has no U, and in our tests on such compounds the gap in r²SCAN+U was typically a third of HSE06's."]}, "run_times": {"this_property": ["r²SCAN+U finite-difference Γ-point phonons with their ground state (26 atoms, 144 k-points, spin-polarised): 60 min on 16 vCPUs (AMD EPYC).", "r²SCAN+U single point with Berry-phase polarisation, 24 runs (26 atoms, 224 k-points, spin-polarised): 3.1 to 7.3 min each on 16 vCPUs (AMD EPYC), summing to 2.3 h.", "HSE06 single point (26 atoms, 36 k-points, spin-polarised): 53 s on 16 vCPUs (AMD EPYC).", "HSE06 DFPT permittivity and Born charges with their ground state (26 atoms, 36 k-points, spin-polarised): 38 min on 32 vCPUs (AMD EPYC).", "PBEsol+U single point, 2 runs (26 atoms, 32 k-points, spin-polarised): 18 s each on 4 vCPUs (AMD EPYC).", "PBEsol+U single point (26 atoms, 144 k-points, spin-polarised): 20 s on 16 vCPUs (AMD EPYC).", "PBEsol+U search for the lowest filling of the orbitals (26 atoms, 12 k-points, spin-polarised, light settings): 69 s on 4 vCPUs (AMD EPYC).", "PBEsol+U relaxation (26 atoms, 32 k-points, spin-polarised, 5 steps): 13 s on 16 vCPUs (AMD EPYC).", "PBEsol+U single point with band energies, 3 runs (26 atoms, 144 k-points, spin-polarised): from 19 s (bands at 10 k-points) to 35 s (bands at 102 k-points) on 16 vCPUs (AMD EPYC), summing to 75 s.", "PBEsol+U DFPT Γ-point phonons, permittivity and Born charges with their ground state (26 atoms, 96 k-points, 384-point k-mesh for the field's response in a reduced basis, spin-polarised): 55 min on 32 vCPUs (AMD EPYC).", "Together these used 104 vCPU-hours."]}}